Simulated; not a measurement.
{"formula": "VPd6In", "space_group": "P4/mmm", "property": "surface energy and work function", "of": {"face": "(1 0 1)", "terminations": ["Pd, with PdIn at 0.84 Å beneath it as cut", "Pd, with VPd at 0.84 Å beneath it as cut"]}, "method": {"name": "r²SCAN on a slab", "program": "dft", "known_error": "In our r²SCAN tests on four faces of Fe and Ni, work functions were 0.25 to 1.0 eV too low, and Fe's mean surface energy matched measurement; other magnets' are untested."}, "notes": ["The slab was started in the crystal's magnetic order, and no other was tried at the face.", "The surface stress is rough: in our test on one face of a metal, it went from 0.8 to 1.9 N/m with the mesh and the thickness.", "The moments are sizes, for each element's outermost atoms, however deep those lie. Each is within a sphere whose radius is about 0.4 of its atom's shortest bond, so a change in that bond at the face changes the value by that alone.", "The cut parts a slightly buckled plane of atoms, and a face that ends in the whole plane can have very different values.", "The slab's two sides differ, so its energy and stress are their means, and any pair of numbers is in the order of the terminations.", "The slab is bare and stoichiometric. A learned potential (PET-OMat) chose its cut and starting positions, from which r²SCAN relaxed it, with its middle held. A reconstruction may have been missed, and no other thickness was tried.", "The remaining notes are on the crystal's structure and ground state.", "r²SCAN can give a metal moments that are too large, or that the real one lacks, and can choose the wrong order."], "structure": {"cell": {"a": 3.926, "c": 7.909}, "sites": [["V", "1a", 0, 0, 0], ["Pd", "1c", 0.5, 0.5, 0], ["Pd", "1d", 0.5, 0.5, 0.5], ["Pd", "4i", 0, 0.5, 0.2381], ["In", "1b", 0, 0, 0.5]], "relaxed_in": "r²SCAN", "starting_structure": "a calculated one from the Alexandria database", "slab": {"atoms": 48, "thickness_A": 10.6, "surface_cell": {"a": 7.85, "b": 8.83, "gamma": 90.0}}}, "values": {"mean_surface_energy_J_per_m2": 1.81, "work_function_eV": [4.35, 4.31], "mean_tensile_surface_stress_averaged_over_directions_N_per_m": 1.4, "outer_atoms_move_out_from_slab_middle_A": [{"Pd": -0.15}, {"Pd": -0.06}], "moment_within_spheres_of_topmost_atoms_μB": [{"V": 1.43}, {"V": 1.71}], "their_moment_within_spheres_in_the_crystal_μB": [{"V": 1.59}, {"V": 1.59}]}, "ground_state": {"method": "r²SCAN", "program": "dft", "energy_above_hull_meV_per_atom": 0, "magnetic_order": "antiferromagnetic"}, "notes_on_the_results": {"notes": ["The cut breaks 28.8 Pd–Pd (2.72 to 2.85 Å), 17.3 Pd–In (2.78 to 2.85 Å) and 11.5 V–Pd (2.72 to 2.78 Å) bonds per nm², for the two new faces together.", "Another cut of this face gives 1.81 J/m², as the mean of its two sides.", "Another cut of this face gives 1.82 J/m²."]}, "run_times": {"this_property": ["The learned potential PET-OMat, first guess at the structure, which DFT may not use (16 atoms): 14 s on 4 vCPUs (AMD EPYC).", "The learned potential PET-OMat, screening and relaxations of candidate slabs, 3 runs (at most 96 atoms): from 35 s (1 face) to 2.0 min (12 faces) on 16 vCPUs (Intel Xeon), summing to 4.1 min.", "r²SCAN relaxation in a fixed cell, 5 runs (spin-polarised, cell with vacuum): from 66 s (32 atoms, 49 k-points, 4 steps) to 11 min (48 atoms, 25 k-points, 5 steps) on 16 vCPUs (Intel Xeon), summing to 34 min.", "r²SCAN single point, 8 runs (spin-polarised): from 2.0 min (16 atoms, 833 k-points) to 10 min (48 atoms, 49 k-points, cell with vacuum) on 16 vCPUs (Intel Xeon), summing to 45 min.", "Together these used 22 vCPU-hours.", "These runs were for 5 cuts of its faces together."]}}